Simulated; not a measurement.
{"formula": "NaNp2F9", "space_group": "Pnma", "property": "relaxed structure and formation energy", "method": {"name": "r²SCAN+U (U = 1 eV on Np)", "program": "dft", "known_error": "On 18 oxides and halides of Np and Pu in our tests, each left out of the fit of its elements' energies, it missed measured formation enthalpies by 0.04 eV per atom on average, but, partly against estimated enthalpies, it put some halides 0.05 to 0.27 too low."}, "notes": ["The values with spin–orbit coupling rest on a further run, with no atom moved and the spins started along c. All the others leave it out.", "The hull is built from a list of measured and predicted phases of these elements, in the same method. Most of those were relaxed by a learned potential and then loosely by DFT, which in a few left the potential's cell as it was.", "The energies of the metals with a U, and of O₂, F₂ and Cl₂, each have a shift that is fitted to measured formation enthalpies.", "In our tests on halides, partly against estimated enthalpies, the method favoured trivalent Np too much, by up to 0.25 eV per atom, which bears on the energy above the hull.", "A label such as F1 counts that element's sites, in the structure's order.", "The formation energy is relative to bcc Na, Np's fitted energy and F₂'s fitted energy.", "The moments on neptunium are the spins alone, without the orbital moment, which opposes the spin and is usually as large or larger. The real moments on neptunium, and their order, may be quite different, or they may vanish.", "Neptunium has no stable isotope, so this crystal is radioactive.", "The formation energy isn't corrected for spin–orbit coupling.", "In our tests on NpO₂ and PuO₂, the gap in r²SCAN+U was 0.9 to 1.4 eV too narrow (against the measured gaps in McCleskey et al., J. Appl. Phys. 113, 013515, 2013).", "With spin–orbit coupling a gap in r²SCAN+U is usually too narrow, so it needn't be nearer the real one than the gap without.", "r²SCAN+U can choose the wrong magnetic order, or give one to a crystal that really has none."], "caution": "Some of these results are doubtful; see the notes after them.", "values": {"formation_energy_eV_per_atom": -3.836, "energy_above_hull_meV_per_atom": 0, "band_gap_eV": 2.24, "gap_is_direct": true, "least_direct_gap_eV": 2.24, "density_g_per_cm3": 6.66, "volume_Å3_per_atom": 13.88, "magnetic_order": "ferromagnetic", "kind_of_order_is_decided_in_this_method": false, "net_moment_μB_per_formula_unit": 6.0, "band_gap_with_spin_orbit_eV": 2.07, "dimensions_of_bonding": 3, "is_polar": false, "nearest_neighbours_Å": {"Np–F": 2.25, "Na–F": 2.39}, "neighbours": {"Na": "6 F at 2.39 Å [1 more F at 3.10 Å]", "Np": "9 F at 2.25 to 2.43 Å", "F1 and F3": "2 Np at 2.25 to 2.29 Å (157 to 177° apart)", "F2, F4 and F5": "2 Np at 2.26 to 2.43 Å and 1 Na at 2.39 Å"}, "shortest_distances_of_other_pairs_Å": {"Na–Np": 3.85, "Np–Np": 3.87}, "lowest_mixture_of_other_formulas": [{"formula": "NpF4", "space_group": "C2/c", "share_of_atoms": 0.625, "formation_energy_eV_per_atom": -3.96, "structure_is_from": "OQMD"}, {"formula": "Na2NpF6", "space_group": "P-3", "share_of_atoms": 0.375, "formation_energy_eV_per_atom": -3.581, "structure_is_by_analogy": true}], "energy_above_that_mixture_meV_per_atom": -18}, "measured": ["Measured at an unlisted temperature: a = 8.617 Å, b = 11.274 Å and c = 6.955 Å (Cousson et al., Acta Crystallographica B 38, 1801, 1982; COD 2106862). The relaxed volume is 1.4% smaller. In the measured cell, the relaxed fractional coordinates put the farthest atom 0.83 Å from its measured place.", "Measured: volume 14.08 Å³/atom (diffraction)."], "structure": {"cell": {"a": 8.684, "b": 11.171, "c": 6.87}, "sites": [["Na", "4c", 0.113, 0.25, 0.2131], ["Np", "8d", 0.1672, 0.0486, 0.6688], ["F", "4c", 0.1663, 0.25, 0.6593], ["F", "8d", 0.0044, 0.6048, 0.5783], ["F", "8d", 0.074, 0.5777, 0.2041], ["F", "8d", 0.1994, 0.1026, 0.9855], ["F", "8d", 0.2163, 0.6103, 0.8631]], "relaxed_in": "r²SCAN+U (U = 1 eV on Np)", "before_relaxation": {"source": "a measured one from the Crystallography Open Database", "space_group": "Pnma", "cell": {"a": 8.617, "b": 11.274, "c": 6.955}, "sites": [["Na", "4c", 0.0363, 0.25, 0.1419], ["Np", "8d", 0.174, 0.0496, 0.6544], ["F", "4c", 0.173, 0.25, 0.6625], ["F", "8d", 0.0046, 0.5995, 0.5759], ["F", "8d", 0.0664, 0.5801, 0.1984], ["F", "8d", 0.2078, 0.0976, 0.9731], ["F", "8d", 0.2143, 0.6083, 0.8578]]}}, "notes_on_the_results": {"notes": ["DFT reaches this structure both by itself and after a learned potential has taken the relaxation's first steps. No distortion of lower symmetry was looked for, except any that an order of spins or orbitals brings, so the crystal may be unstable against one.", "Another state ties with parallel spins, which are shown by convention.", "The crystal's relaxation moved far from the starting structure.", "Through its 6 F, Na shares edges with 4 Np, and corners with 4 Np. Through its 9 F, Np shares edges with 2 Na and 3 Np, and corners with 2 Na and 3 Np.", "Another structure of this formula, one built by analogy with a form of NaU₂F₉, in space group Cc, is level with the crystal, and has nearly the same volume.", "The magnetic order is undecided, since the lowest states are too close to rank with confidence.", "The gap depends on the order: in r²SCAN+U and on the same k-points, another state, with opposed spins and no net moment, has a gap that is 0.14 eV wider.", "Occupations of the f shells' natural orbitals, out of 1 for each spin, with U = 1 eV on Np: Np, majority 1.00, 0.99 × 2, 0.08, 0.07, 0.06 × 2 and minority 0.06 × 2, 0.05 × 2, 0.04, 0.03 × 2. These 5f orbitals are found without spin–orbit coupling, which would mix them, so the real states are combinations of them.", "The electrons with a U may settle in several states, and this is the lowest that a search found in this cell.", "The band gap is direct, at Γ. Both edges of the gap belong to the majority spin. The valence bands are as high at a point near k = (0.17, 0, 0), to within 0.01 eV. Here k is in the reciprocal axes of the conventional cell.", "Its band edges weren't searched for again with spin–orbit coupling, so its gap with that may be too wide."]}, "run_times": {"relaxation_and_ground_state": ["The learned potential PET-OMat, first guess at the structure, which DFT may not use (48 atoms): 11 s on 4 vCPUs (AMD EPYC).", "r²SCAN+U single point, 44 runs (spin-polarised): from 32 s (48 atoms, 12 k-points, light settings) to 7.9 min (48 atoms, 72 k-points) on 16 vCPUs, summing to 75 min.", "r²SCAN+U single point (48 atoms, 12 k-points, light settings): 76 s on 4 vCPUs (AMD EPYC).", "r²SCAN+U search for the lowest filling of the orbitals (48 atoms, 8 k-points, spin-polarised, light settings): 4.3 min on 16 vCPUs (AMD EPYC).", "r²SCAN+U search for the lowest filling of the orbitals, 2 runs (48 atoms, 4 k-points, spin-polarised, light settings): 79 s to 7.4 min each on 4 vCPUs (AMD EPYC).", "r²SCAN+U relaxation, 3 runs (48 atoms, spin-polarised): from 5.1 min (12 k-points, 7 steps) to 13 min (18 k-points, 16 steps) on 16 vCPUs (AMD EPYC), summing to 29 min.", "r²SCAN+U single point with band energies, 3 runs (48 atoms, spin-polarised): from 92 s (12 k-points, bands at 17 k-points) to 3.6 min (72 k-points, bands at 41 k-points) on 16 vCPUs (AMD EPYC), summing to 8.3 min.", "r²SCAN+U+SOC single point with band energies (48 atoms, 12 k-points, bands at 17 k-points): 10 min on 32 vCPUs (AMD EPYC).", "Together these used 37 vCPU-hours."]}}